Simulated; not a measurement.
{"material": "amorphous Sb₃₂Se₆₈", "family": "infrared chalcogenide glasses", "design": {"base": "Se", "second": "Sb", "second_percent": 32, "third": null, "third_percent": 0, "fourth": null, "fourth_percent": 0}, "nominal_atomic_percent": {"Sb": 32.0, "Se": 68.0}, "method": "One cell of this glass, which learned potentials quenched from the melt and DFT then relaxed. One cell's values scatter about the glass's. The melts were cooled under a load, which was chosen to bring six trial glasses near their measured densities. So fast a quench leaves more disorder than a real glass has, and the composition may really crystallise or unmix. VASP then calculated the cells in r²SCAN+rVV10 at one k-point, without spin. A cell counts as relaxed if no force is over 0.15 eV/Å. A learned potential proposes how the ions follow a strain or a field, and directions in which it slides are pinned. That can leave one cell's modulus a fifth too high. The moduli are Voigt's averages, an upper bound. Neighbours are counted within 0.4 Å of the sum of their covalent radii but not across four-membered rings, and their means are over the atoms. The mean bond length averages each kind of bond's median. The formation energy is from the elements' crystals and molecules, whose runs had their own cutoff and k-meshes, with no correction. The electrons' responses are plain r²SCAN's. The spectrum is of independent electrons on a finer mesh, with the empty bands raised by HSE06's shift. Tauc's line is fitted where α is 100,000 to 400,000 per cm. The index is at 1550 nm, from that spectrum alone. The index leaves out the defects' absorption, below the Tauc gap or under 0.25 eV in r²SCAN. A nearly gapless cell's index can be a fifth from the others'.", "check_against_measurements": {"summary": "Against measurements on chalcogenide films and glasses, this method's mean error, and its root-mean-square error in a change, were: density 3% low and 4% (32 cases, and 1 with no value); Young's modulus 14% low and 20% (32 cases); index 7% high and 11% (18 cases); dielectric constant κ 4% high and 24% (8 cases, and 2 with no value); Tauc gap 22% low and 29% (27 cases). Over amorphous materials of all sorts, they were 1% high and 2% for 50 bond lengths, and 1% high and 13% for 53 coordination numbers. Between like materials the Tauc gap did no better than predicting no change. There were too few cases to judge dielectric constant κ. No formation energy or thermal conductivity was compared.", "properties": {"density": {"bar": "met", "least_change_taken_as_resolved": "10%"}, "Young's modulus": {"bar": "missed, with an error in a change of 20%, against a bar of 13% and 44% for predicting no change", "least_change_taken_as_resolved": "22%"}, "refractive index": {"bar": "missed, with an error in a change of 11%, against a bar of 3.5% and 22% for predicting no change", "least_change_taken_as_resolved": "13%"}, "mean bond length": {"bar": "missed, with an error in a change of 2.7% among films, against a bar of 2% and 22% for predicting no change", "least_change_taken_as_resolved": "4%"}, "mean coordination number": {"bar": "missed, with an error in a change of 13% (15% among films), against a bar of 10% and 69% for predicting no change", "least_change_taken_as_resolved": "17%"}}, "failed": {"Tauc gap, between like materials": "an error in a change of 29%, against a bar of 9% and 24% for predicting no change"}}, "atoms_in_the_cell": {"Sb": 32, "Se": 68}, "density_g_per_cm3": 5.197, "youngs_modulus_gpa": 23.811, "mean_bond_length_angstrom": 2.628, "formation_energy_ev_per_atom": -0.135, "bulk_modulus_gpa": 17.266, "shear_modulus_gpa": 9.373, "failures": [], "structure_from_the_learned_potential": {"cubic_cell_side_angstrom": 14.254, "positions_angstrom": {"Sb": [[9.901, 9.919, 13.297], [9.119, 2.085, 12.125], [4.955, 5.445, 10.614], [9.784, 5.945, 13.004], [13.641, 0.562, 8.237], [2.443, 9.602, 12.059], [12.45, 4.44, 1.287], [4.299, 3.19, 3.869], [3.019, 2.719, 8.977], [0.055, 3.506, 11.611], [14.086, 2.317, 4.111], [0.059, 12.66, 2.654], [4.494, 0.981, 0.877], [7.18, 0.062, 4.03], [8.978, 8.054, 6.064], [11.67, 11.715, 6.137], [4.396, 11.611, 9.391], [9.945, 12.85, 10.133], [11.005, 3.653, 9.795], [2.195, 13.745, 11.146], [13.312, 8.866, 3.05], [4.641, 5.56, 6.921], [5.604, 7.061, 3.476], [7.301, 12.633, 0.145], [5.324, 9.784, 6.066], [7.608, 9.858, 9.48], [11.566, 5.781, 4.962], [10.152, 2.257, 4.525], [12.975, 7.839, 12.397], [6.245, 8.61, 14.064], [1.788, 12.107, 6.441], [5.506, 4.763, 0.231]], "Se": [[11.831, 10.205, 11.158], [9.318, 14.036, 1.277], [10.883, 8.064, 3.748], [0.729, 4.489, 0.527], [2.369, 4.85, 5.7], [7.497, 9.127, 4.254], [13.697, 5.474, 3.486], [1.519, 10.77, 3.568], [13.223, 11.537, 12.568], [14.108, 0.541, 10.81], [5.346, 3.148, 7.98], [13.719, 7.286, 6.925], [11.217, 6.51, 10.865], [2.539, 5.246, 9.527], [13.301, 8.579, 8.825], [3.363, 2.967, 13.366], [1.953, 2.668, 6.515], [3.699, 7.854, 5.169], [4.36, 9.268, 1.806], [9.821, 4.588, 3.387], [13.893, 13.967, 4.907], [1.087, 13.717, 13.6], [11.083, 1.103, 8.851], [6.678, 8.038, 7.648], [2.497, 13.946, 8.131], [2.886, 12.66, 0.464], [4.745, 2.956, 11.463], [11.527, 12.584, 13.924], [11.507, 7.866, 0.333], [6.666, 11.828, 8.021], [5.756, 12.925, 2.358], [5.128, 0.141, 5.68], [13.49, 4.071, 9.162], [6.861, 0.886, 12.885], [8.263, 11.598, 11.76], [4.192, 11.612, 13.05], [8.389, 8.032, 12.146], [0.826, 7.918, 10.251], [7.911, 4.462, 11.827], [3.724, 12.642, 4.756], [2.435, 8.123, 1.076], [5.297, 9.481, 10.7], [4.282, 6.567, 12.87], [8.064, 10.235, 1.17], [1.325, 11.349, 10.512], [9.801, 13.543, 6.386], [12.264, 2.874, 5.909], [8.503, 12.201, 4.86], [13.014, 12.241, 8.32], [0.623, 5.875, 12.859], [6.199, 14.141, 10.793], [12.029, 3.227, 12.801], [8.673, 2.753, 6.662], [12.141, 11.219, 2.613], [6.451, 5.06, 5.078], [9.608, 4.631, 7.682], [0.164, 9.107, 5.447], [12.553, 1.923, 2.055], [2.59, 1.574, 2.484], [7.375, 6.607, 1.09], [6.256, 2.564, 2.206], [0.942, 9.651, 14.224], [8.106, 0.524, 9.6], [3.131, 10.024, 7.755], [9.111, 2.03, 0.575], [10.22, 9.887, 7.522], [11.07, 14.118, 12.156], [3.765, 5.298, 2.21]]}}, "structure_relaxed_by_dft": {"cubic_cell_side_angstrom": 14.359, "positions_angstrom": {"Sb": [[9.96, 9.99, 13.349], [9.3, 2.177, 12.348], [4.977, 5.512, 10.774], [9.805, 5.994, 13.119], [13.923, 0.482, 8.225], [2.54, 9.755, 12.334], [12.59, 4.535, 1.269], [4.334, 3.214, 3.91], [3.002, 2.872, 9.091], [14.35, 3.412, 11.624], [14.234, 2.356, 4.116], [14.347, 12.75, 2.672], [4.578, 1.039, 0.874], [7.189, 14.357, 4.163], [9.03, 8.054, 5.986], [11.749, 11.745, 6.162], [4.44, 11.732, 9.448], [10.065, 13.026, 10.298], [11.012, 3.364, 9.71], [2.212, 13.866, 11.248], [13.492, 9.007, 3.147], [4.659, 5.657, 6.978], [5.629, 7.104, 3.516], [7.378, 12.744, 0.207], [5.404, 9.873, 6.069], [7.679, 9.952, 9.489], [11.653, 5.752, 4.929], [10.312, 2.196, 4.442], [12.933, 7.753, 12.222], [6.315, 8.691, 14.223], [1.768, 12.134, 6.431], [5.48, 4.802, 0.267]], "Se": [[12.012, 10.189, 11.236], [9.428, 14.06, 1.339], [11.028, 8.072, 3.735], [0.699, 5.273, 0.552], [2.379, 4.93, 5.764], [7.533, 9.172, 4.235], [13.857, 5.427, 3.547], [1.479, 10.878, 3.593], [13.353, 11.623, 12.624], [14.182, 0.514, 10.859], [5.358, 3.267, 8.11], [13.777, 7.284, 6.935], [11.2, 6.409, 10.88], [2.571, 5.416, 9.65], [13.112, 8.666, 8.728], [3.368, 3.045, 13.555], [1.984, 2.756, 6.61], [3.751, 7.958, 5.216], [4.462, 9.431, 1.855], [9.94, 4.547, 3.332], [13.897, 14.072, 4.897], [1.07, 13.83, 13.665], [11.183, 0.95, 8.758], [6.771, 8.136, 7.681], [2.319, 14.07, 8.183], [2.848, 12.806, 0.515], [4.762, 3.016, 11.638], [11.652, 12.597, 14.013], [11.864, 7.879, 0.2], [6.71, 11.934, 8.095], [5.811, 13.042, 2.412], [5.098, 0.104, 5.776], [13.528, 3.99, 9.21], [7.035, 0.916, 13.051], [8.389, 11.695, 11.936], [4.169, 11.742, 13.229], [8.446, 8.071, 12.237], [0.465, 8.149, 10.277], [7.956, 4.457, 12.052], [3.72, 12.754, 4.776], [2.522, 8.247, 1.168], [5.315, 9.636, 10.76], [4.276, 6.648, 13.033], [8.236, 10.314, 1.144], [1.439, 11.419, 10.626], [9.882, 13.554, 6.42], [12.36, 2.849, 5.89], [8.508, 12.223, 4.936], [13.155, 12.302, 8.322], [0.562, 5.978, 12.7], [6.311, 14.285, 10.952], [12.163, 3.276, 12.986], [8.746, 2.572, 6.541], [12.181, 11.292, 2.711], [6.49, 5.112, 5.154], [9.573, 4.417, 7.713], [0.193, 9.09, 5.547], [12.866, 1.991, 1.951], [2.664, 1.595, 2.505], [7.411, 6.66, 1.094], [6.304, 2.606, 2.245], [1.0, 9.756, 0.082], [8.216, 0.523, 9.728], [3.166, 10.155, 7.781], [9.176, 1.955, 0.705], [10.22, 9.895, 7.482], [11.149, 14.261, 12.365], [3.764, 5.333, 2.296]]}}, "run_times": ["melt and quench on a learned NEP in LAMMPS, and an anneal on PET-MAD-S 1.6, 6 runs (100 atoms): 782 to 1,170 s each on 4 vCPUs (AMD EPYC, Intel Xeon).", "r²SCAN+rVV10 relaxation in VASP, 6 runs (100 atoms): 600 to 2,196 s each on 16 vCPUs (AMD EPYC, Intel Xeon).", "r²SCAN response to a field in VASP, with no result, 2 runs: 106 to 113 s each on 16 vCPUs (AMD EPYC).", "r²SCAN+rVV10 elastic constants in VASP, 6 runs (100 atoms): 681 to 1,210 s each on 16 vCPUs (AMD EPYC, Intel Xeon).", "HSE06 levels in VASP, 4 runs (100 atoms): 150 to 297 s each on 16 vCPUs (AMD EPYC, Intel Xeon).", "r²SCAN optical spectrum in VASP, 4 runs (100 atoms): 413 to 516 s each on 16 vCPUs (Intel Xeon).", "r²SCAN response to a field in VASP, 2 runs (100 atoms): 1,570 to 2,006 s each on 16 vCPUs (Intel Xeon).", "r²SCAN+rVV10 force constants in VASP, 2 runs (100 atoms): 392 to 507 s each on 16 vCPUs (Intel Xeon)."]}